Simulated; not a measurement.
{"formula": "Li2SrMnCl6", "space_group": "R3", "property": "refractive index and optical absorption", "method": {"name": "r²SCAN+U by independent particles, moved to HSE06's gap, without excitons, local fields, phonons or spin–orbit coupling", "program": "dft", "known_error": "We have no test on magnets, and in our tests on 54 other crystals with direct gaps over 1.2 eV, it missed the refractive index measured below the gap by 3% on average."}, "notes": ["In a magnet one shift for all transitions is crude, and those within an ion's own shell, which colour many such crystals, are missing.", "The onsets share the error of HSE06's gap. We have no test on such salts of divalent manganese, and in our tests on ten ionic halides without moments, to which it gave 4 to 6 eV, HSE06 was 1.1 to 2.6 eV narrower than the measured band gap.", "The remaining notes are on the crystal's structure and ground state.", "In our tests on five chlorides and bromides, the gap in r²SCAN with a U was up to 1.5 eV too narrow.", "r²SCAN+U can choose the wrong magnetic order, or give one to a crystal that really has none."], "caution": "The crystal's structure or ground state is in some doubt; see the notes after the results.", "structure": {"cell": {"a": 6.629, "c": 18.12}, "sites": [["Li", "3a", 0, 0, 0], ["Li", "3a", 0, 0, 0.4931], ["Sr", "3a", 0, 0, 0.2026], ["Mn", "3a", 0, 0, 0.6931], ["Cl", "9b", 0.0037, 0.3393, 0.7606], ["Cl", "9b", 0.0161, 0.6184, 0.2673]], "relaxed_in": "r²SCAN+U (U = 1.7 eV on Mn)", "starting_structure": "a calculated one from the Alexandria database"}, "values": {"refractive_index_at_long_wavelengths": 1.72, "electronic_permittivity": 2.95, "refractive_index_at_589_nm": 1.74, "refractive_index_at_589_nm_by_polarisation": {"across c": 1.74, "along c": 1.73}, "birefringence_at_long_wavelengths": 0.008, "birefringence_at_589_nm": 0.008, "abbe_number": 45, "onset_of_direct_absorption_at_1_per_μm_eV": 6.42, "onset_above_band_gap_eV": 0.59, "onset_of_direct_absorption_at_10_per_μm_eV": 6.57, "direct_absorption_at_589_nm_per_μm": 0, "efficiency_of_an_ideal_solar_cell_0.5_μm_thick_by_direct_absorption_percent": 0.0}, "ground_state": {"method": "r²SCAN+U", "program": "dft", "energy_above_hull_meV_per_atom": 45, "magnetic_order": "ferromagnetic", "kind_of_order_is_decided_in_this_method": false}, "notes_on_the_results": {"notes": ["Every transition is moved up by 0.70 eV, which makes the least direct gap 5.95 eV, as in HSE06. The band gap in HSE06 is 5.83 eV, and without a phonon or the flip of a spin nothing is absorbed between the two.", "The transition across r²SCAN+U's least direct gap, at Γ, is weak: its Kane energy 2|p|²/m is 0.17 eV, as a mean over polarisations (0.25 across c and 0.00 along c). That is summed over the 2 transitions within about 0.03 eV of the lowest. The first transition at that point whose mean Kane energy is 1 eV or more lies 0.64 eV higher.", "Direct absorption that is under 1 per μm, but can still matter in a thick piece, begins at the least direct gap of 5.95 eV.", "Up to 13 eV, the mean ε₂, smoothed by 0.1 eV, has peaks of 2.4 at 7.5 eV and 4.1 at 9.3 eV.", "The remaining notes are on the crystal's structure and ground state.", "The magnetic order is undecided, since the lowest states are too close to rank with confidence.", "The gap depends on the order: in r²SCAN+U and on the same k-points, another state, with opposed spins and no net moment, has a gap that is 0.06 eV wider."]}, "run_times": {"this_property": ["HSE06 single point with band energies (10 atoms, 25 k-points, bands at 5 k-points, spin-polarised): 51 s on 16 vCPUs (Intel Xeon).", "r²SCAN+U single point with independent-particle optics (10 atoms, 196 k-points, 93 bands, k·p interpolation between the k-points, spin-polarised): 61 s on 16 vCPUs (Intel Xeon).", "r²SCAN+U single point with independent-particle optics (10 atoms, 196 k-points, 1 k-point for the optics, 35 empty bands, spin-polarised): 35 s on 16 vCPUs (Intel Xeon).", "Together these used 39 vCPU-minutes."]}}